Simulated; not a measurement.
{"formula": "SbOF", "space_group": "Pnma", "property": "point defect", "of": {"defect": "interstitial H"}, "method": {"name": "r²SCAN+rVV10 supercell at one k-point, searched from several starting structures in PBEsol, relaxed in VASP, given its energies by single points in our DFT code, corrected for its size, and set against HSE06's band edges", "program": "VASP 6.6.1 for the supercells' structures, with our DFT code for their energies, our DFT code for the band edges and the permittivity, and pydefect 0.10.1 for the correction", "known_error": "Hydrogen's levels were 0.07 eV from measured ones on average in eight semiconductors, though in wide gaps it came out deep where a shallow state is also seen; formation energies were 0.5 eV off for Schottky and Frenkel pairs, nearly all in halides, and a like calculation of neutral oxygen vacancies was 0.8 eV off. All those tests but the oxygen vacancies' had VASP's energies for the supercells, and not our DFT code's. The cells weren't relaxed again in our DFT code, which would usually change the energies only slightly."}, "notes": ["Charges from +1 to −1 were calculated, in a supercell of 48 atoms whose images lie 9.8 Å apart. There, at one mean-value k-point, away from Γ, VASP relaxed twelve defect structures with PBEsol, and then, with r²SCAN+rVV10, the best at each charge that the defect held. A relaxation stops, often at its first step in the second functional, once it is predicted to gain under 4 meV more in the first or 8 meV in the second, and that gain is counted. One that runs out of steps may have up to 50 meV left. The size correction (after Kumagai and Oba) uses a static permittivity of 7 to 44 by axis.", "Only its likeliest places were calculated, so a lower one may have been missed. Only the nearest neighbours are listed, so longer bonds may be left out. HSE06 often makes so wide a gap too narrow, by a few tenths of an eV or, in the widest, by over 2 eV, so levels may lie further from one edge or both than is given, and one just inside the true gap may be missed. The edges' error also passes into the formation energies of charged states, and of those with a shallow or localised carrier.", "The remaining notes are on the crystal's structure and ground state.", "The gap in r²SCAN+rVV10 is typically 20 to 30% too narrow, by our tests."], "caution": "Some of these results are doubtful; see the notes after them.", "structure": {"cell": {"a": 8.861, "b": 4.074, "c": 5.36}, "sites": [["Sb", "4c", 0.0718, 0.25, 0.2188], ["O", "4c", 0.4426, 0.25, 0.5891], ["F", "4c", 0.2666, 0.25, 0.0428]], "relaxed_in": "r²SCAN+rVV10", "starting_structure": "a measured one from the Crystallography Open Database"}, "values": {"host_band_gap_eV": 4.18, "stable_charges": [1, -1], "transition_levels": [{"charges": "+1/-1", "above_valence_band_eV": 2.49, "below_conduction_band_eV": 1.69}], "formation_energy_with_fermi_level_at_valence_band_top_eV": {"+1": -0.94, "-1": 4.04}, "formation_energy_with_fermi_level_in_mid_gap_eV": 1.16, "growth_for_these_energies": {"favours_the_defect": "most", "chemical_potentials_from_elements_at_0_K_eV": {"H": -0.71}, "in_equilibrium_with": ["H₂ gas at 1000 K and 1 bar"]}}, "ground_state": {"method": "r²SCAN+rVV10", "program": "our DFT code", "energy_above_hull_meV_per_atom": 0, "magnetic_order": "none"}, "notes_on_the_results": {"notes": ["Aligned by the mean electrostatic potential, HSE06's valence-band top lies 0.38 eV below r²SCAN+rVV10's, and its conduction-band bottom 0.31 eV above r²SCAN+rVV10's, whose gap is 3.50 eV with the supercell's settings. These values leave out spin–orbit coupling, which narrows the ground state's gap by 0.03 eV. Unless it is said below, a deep level stays put while those edges move, so its depth changes by that edge's shift.", "The formation energies and levels are from single points in our DFT code with r²SCAN+rVV10, at the same k-point, on the structures that VASP relaxed: the perfect cell's and the defect's at charges of +1, 0 and −1, and also as the trapped electron distorts it. The elements' energies are our DFT code's too, as the chemical potentials are. The structures, the spins and the orbitals that decide which states count are VASP's. So are r²SCAN's own gap and band edges above.", "The level (+1/−1) takes more than one electron at once (negative U), and there the charge 0 lies 0.59 eV higher with its electron self-trapped (and its self-interaction taken out).", "At a charge of +1, it has 1 O at 0.97 Å. At a charge of −1, it has 2 Sb at 1.96 to 2.10 Å and 1 F at 2.27 Å, and one F atom has moved 1.2 Å away from it.", "These further numbers aren't settled. The distortion that traps the electron costs 1.99 eV, so that its light would peak at 1.09 eV.", "With the Fermi level at the valence-band top, the formation energy is 2.14 eV at a charge of 0. By these runs that charge is never stable.", "H₂ is taken as no richer than at 1000 K and 1 bar, and all else is at 0 K. Steam and hydrogen's other gaseous compounds are counted only as solids at 0 K, so in a crystal that hydrogen reduces easily the true formation energy is higher. With the Fermi level less than 0.94 eV above the valence-band top, or less than 0.14 eV below the conduction-band bottom, its energy is below zero, so it would form until it had pushed the Fermi level back."]}, "run_times": {"this_property": ["Our DFT code, r²SCAN single point, 2 runs (12 atoms): 7 s (48 k-points) and 9 s (180 k-points) on 4 vCPUs (AMD EPYC).", "Our DFT code, r²SCAN single point with band energies, 4 runs (12 atoms): from 9 s (48 k-points, bands at 6 k-points) to 19 s (48 k-points, bands at 84 k-points) on 4 vCPUs (AMD EPYC), summing to 52 s.", "Our DFT code, HSE06 single point with band energies (12 atoms, 32 k-points, bands at 3 k-points): 36 s on 16 vCPUs (AMD EPYC).", "Our DFT code, r²SCAN DFPT Γ-point phonons, permittivity and Born charges with their ground state (12 atoms, 48 k-points, further k-points of its own for the field's response): 24 s on 16 vCPUs (AMD EPYC).", "pydefect, finite-size charge corrections, 18 runs: 2 to 4 s each on 4 vCPUs, summing to 46 s.", "Our DFT code, r²SCAN+rVV10 single point, 5 runs (1 k-point): from 11 s (48 atoms) to 33 s (49 atoms, spin-polarised) on 4 vCPUs (Intel Xeon), summing to 1.7 min.", "Our DFT code, r²SCAN+rVV10 single point with band energies, 2 runs (12 atoms, 108 k-points): 8 s (bands at 4 k-points) and 27 s (bands at 14 k-points) on 4 vCPUs (Intel Xeon).", "Its runs, timed or not, include those on the perfect crystal, and any on an element, but not those behind its hull of competing phases."]}}